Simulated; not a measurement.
{"formula": "RuP4", "space_group": "P-1", "property": "quasiparticle band gap", "method": {"name": "G₀W₀ from r²SCAN, without phonons or spin–orbit coupling, but for the values that name the coupling", "program": "dft", "known_error": "In our tests on nine compounds of Fe, Co, Ni, Ru or Pt without moments, whose gaps are under 3 eV, G₀W₀ from r²SCAN missed the measured gap by 0.25 eV on average, and was usually too wide."}, "notes": ["For the gap with spin–orbit coupling, each band edge is moved as the coupling moves it in r²SCAN.", "The DFT code gives the quasiparticle levels, and our own scripts extrapolate them in plane waves and k-points and interpolate them onto a denser mesh of k-points.", "Coordinates of k are in the reciprocal axes of the conventional cell."], "values": {"band_gap_eV": 1.63, "gap_type": "indirect", "valence_top_at": "near k = (−0.23, 0.37, 0.23)", "conduction_bottom_at": "near k = (−0.18, 0.06, 0.36)", "least_direct_gap_eV": 1.81, "least_direct_gap_at": "near k = (−0.22, 0.29, 0.22)", "numerical_error_eV": 0.07, "quasiparticle_weight_at_valence_top": 0.77, "quasiparticle_weight_at_conduction_bottom": 0.77, "gap_between_the_same_states_in_r²SCAN_eV": 1.31, "gap_between_the_same_states_with_bare_exchange_eV": 7.1, "band_gap_with_spin_orbit_eV": 1.63, "least_direct_gap_with_spin_orbit_eV": 1.81}, "measured": ["Measured: band gap 0.64 eV (h, triclinic, powder, 400 to 550 K, thermal gap, twice the resistivity activation energy, resistivity vs temperature)."], "structure": {"cell": {"a": 4.732, "b": 7.17, "c": 7.548, "alpha": 111.1, "beta": 90.37, "gamma": 100.52}, "sites": [["Ru", "1a", 0, 0, 0], ["Ru", "2i", 0.0587, 0.6265, 0.3291], ["P", "2i", 0.1787, 0.1616, 0.7849], ["P", "2i", 0.2059, 0.7042, 0.8759], ["P", "2i", 0.273, 0.4272, 0.4508], ["P", "2i", 0.3409, 0.914, 0.5625], ["P", "2i", 0.3912, 0.1691, 0.2316], ["P", "2i", 0.4016, 0.6317, 0.0993]], "relaxed_in": "r²SCAN", "starting_structure": "a measured one from the Crystallography Open Database"}, "ground_state": {"method": "r²SCAN", "program": "dft", "energy_above_hull_meV_per_atom": 0, "band_gap_eV": 1.31, "magnetic_order": "none"}, "notes_on_the_results": {"notes": ["At their nearest, the two edges' k-points lie 0.28 Å⁻¹ apart.", "On 32 k-points, with the screening and the empty bands cut off at 100 eV, G₀W₀'s gap is an unconverged 1.62 eV. Extrapolating the mesh, from 12 and 32 points, changes that by 0.00 eV. Extrapolating the basis, by runs with harder PAW files and cutoffs of up to 260 eV on a coarser mesh, and by a remainder that is fitted to higher cutoffs in small cells, changes it by +0.01 eV. An edge lies between the mesh's points, where the correction is interpolated. The numerical error is about ±0.07 eV, mostly from the basis.", "Spin–orbit coupling changes r²SCAN's gap by under 0.02 eV."]}, "run_times": {"this_property": ["G₀W₀@r²SCAN quasiparticle energies with their ground state, 4 runs (15 atoms): from 11 s (2 k-points, 586 bands, 100 eV screening cutoff) to 26 s (12 k-points, 586 bands, 100 eV screening cutoff) on 4 vCPUs (AMD EPYC), summing to 78 s.", "G₀W₀@r²SCAN quasiparticle energies with their ground state, 2 runs (15 atoms): 21 s (2 k-points, 2,283 bands, 260 eV screening cutoff) and 38 s (32 k-points, 586 bands, 100 eV screening cutoff) on 16 vCPUs.", "r²SCAN single point with band energies, 2 runs (15 atoms, 45 k-points): 7 s (bands at 16 k-points) and 7 s (bands at 5 k-points) on 4 vCPUs (AMD EPYC).", "r²SCAN+SOC single point with band energies (15 atoms, 45 k-points, with a search for the band edges over many further k-points): 65 s on 16 vCPUs (AMD EPYC).", "Together these used 39 vCPU-minutes."]}}